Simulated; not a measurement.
{"step": "Al(CH3)2Cl* → Al(CH3)Cl* + CH3*", "covered_by": "Cl*, 14 in the cell, or 10.0 a nm²", "face": "Al₃Ti(110)", "about": "Part of a network of reactions for the thermal atomic layer deposition of Al3Ti on itself. The slab was cut from the crystal at rev-vdW-DF2's lattice (a = 3.833, c = 8.610 Å), and is 8.1 Å thick, with its lowest 57% of atoms held and Al outermost. In rev-vdW-DF2 it had the lowest surface energy of 23 endings of 9 low-index faces that aren't polar, each in its smallest cell, at chemical potentials midway between those of the film's equilibria with its two neighbouring solids. In rev-vdW-DF2's tests of this slab with Cl, CO and an adatom, a finer k-mesh than the energies' moved an energy of adsorption by up to 0.03 eV (1.9%), a wider cell (where the site was the same) by 0.007 eV (0.5%), and more held layers by 0.07 eV (4.5%), where the percentages are of those energies' mean size.", "method": "Plane-wave PAW DFT in our DFT code. rev-vdW-DF2 made the structures and vibrations, from starts that learned potentials proposed, and r²SCAN+rVV10, optB88-vdW and RPBE are single points on those structures. optB88-vdW is close kin to rev-vdW-DF2, so their agreement shows little. RPBE has no dispersion, so it binds large fragments too weakly, to the slab and to each other. A star marks what is adsorbed. Energies are electronic, with no zero-point energy unless they say so. PET-MAD ran with D3 dispersion. The slab is Al66Ti18, with its lowest 48 atoms held, in a cell of 1.40 nm² by 30 Å, with a dipole correction. Its k-mesh is 2×2 shifted for structures and 3×3 shifted for energies, which are extrapolated from a Gaussian smearing of 0.2 eV. Each energy had a search for lower electronic states. rev-vdW-DF2's also tested for a magnet, and the other methods have spin only where it found one. In a bond or a structure the slab's atoms are marked (s) and the layer's (l), and z is from the slab's highest atom under the layer alone. Atoms count as bonded within 1.22 times the sum of their covalent radii plus 0.1 Å, and hollows of different stacking aren't told apart. Wavenumbers are with the slab held still, so by the reduced mass the stretch of a bond to one of its atoms is too low, by up to about half where that atom is much the lighter. The layer is held still too, so the stretch of a heavy atom's bond to one of its light atoms can be several times too low. The layer's copies are spectators, and whatever the equation names is added to them. Every structure has that same count, which stay whole on the slab but are arranged anew, and its energy is taken against the layer alone, as its own search arranged it, which needn't be the lowest way. What is added can squeeze the spectators into the rest of a small cell, which can cost more than on a wide face at this coverage. Only a metal atom that is added, bare or in a complex, may bond to spectators, and not if one of its ligands is their like. Any other bond to one counts as another species, and so as another step. Whether such a layer would form, or last at a process's temperature, isn't tested here. Each reactant and product is at its lowest found, in a cell of its own with the whole layer. But Al(CH3)2Cl* was sought by landing the free molecule, so a lower form may lie behind a barrier. A path may pass through such a form, and the values still count from the given one.", "the_layer_alone_in_rev-vdW-DF2": {"copies_by_their_bonds": {"Cl to 2 Al": 10, "Cl to 2 Al and 1 Ti": 4}, "it_rebuilds_the_face": "It moves atoms of the slab by up to about 1.5 Å."}, "search": "The learned potential PET-MAD began 36 scans and 80 guesses with the bonds half made, tried tops in 64 further arrangements of the spectators, and refined the lowest.", "known_errors": ["Against 15 barriers of small molecules on Ru, Rh, Ir and NiAl, derived from measurements (three are those of functionals that match molecular beams, one of them RPBE), the mean absolute error was 0.41 eV (46% of the mean size) in rev-vdW-DF2, 0.50 (55%) in r²SCAN+rVV10, 0.35 (39%) in optB88-vdW and 0.16 (18%) in RPBE. On average rev-vdW-DF2 put the 7 from the gas 0.56 eV (77%) too low, the 5 splittings on the surface 0.29 eV (31%) too low and the 3 recombinations 0.28 eV (22%) too high. In rev-vdW-DF2, 29 differences between them of over 0.2 eV (0.87 on average) were 58% off, and 86% had the right sign. So rev-vdW-DF2 missed our pass mark (0.2 eV and 25%, with differences under 50% off and 85% right in sign). RPBE met it. Trends between faces are barely tested. No measured case had a halogen, a precursor or a large ligand, or was on Mo or a silicide.", "In all 26 whole reactions that were checked against tabulated enthalpies (of metal halides, carbonyls and RuO₄), all four methods put the way from the gaseous precursor to the film too far uphill, by a mean 1.6 to 1.9 eV a molecule (47% to 57% of the mean size). Their spread doesn't show this error, and how it's shared among the steps is unknown.", "That check is of clean faces. Among spectators only two values were checked, water's binding among O on Ru and CO's barrier to burning among O on Rh (with 0.44 of a layer, against the measured 0.5), and the mean absolute error was 0.18 eV (20% of the mean size) in rev-vdW-DF2, 0.33 (37%) in r²SCAN+rVV10, 0.18 (21%) in optB88-vdW and 0.27 (30%) in RPBE. These are too few for a pass.", "A lower arrangement may exist. A fragment that is no step's reactant has seldom had such a start.", "Of 161 random states and tops on covered faces, a search twice as long from another seed found one lower by over 0.1 eV for 29 (18%), by 1.12 eV at most, and only a higher one for 25. It found one for 1 of the 2 that had none.", "In 14 random cases with no spin in the narrower cells, VASP's r²SCAN+rVV10 gave the saddles' heights over their two ends within 0.008 eV of this program's on average (1.0% of their mean size), and 0.04 eV at worst."], "outcome": "Its barrier is unknown, which doesn't show that the step is slow. The search with the potential found no path from these reactants to these products. That may mean that the layer leaves it no room or reacts with it, or only that the search failed.", "notes": ["On the clean face's lowest proposed path DFT found no saddle, as it only falls towards the products, so there is no top to compare."], "doubts": ["Some of these results are doubtful; see the notes after them."], "notes_on_the_results": {"doubts": ["Al(CH3)2Cl*, with the layer, moves an atom of the slab by about 1.86 Å, so it doesn't simply lie on the face as that was cut.", "In rev-vdW-DF2 4 of 5 starts of Al(CH3)2Cl* didn't stay as they were. The lowest of those moved an atom of the surface by 2.3 Å, 2.91 eV below the given state, which may be short-lived.", "In rev-vdW-DF2 3 of 4 starts of Al(CH3)2Cl* on the clean face didn't stay as they were. The lowest of those became Al(CH3)Cl* + CH3*, 0.35 eV below the given state, which may be short-lived.", "CH3*, with the layer, moves an atom of the slab by about 1.96 Å, so it doesn't simply lie on the face as that was cut.", "In rev-vdW-DF2 1 of 5 starts of CH3* didn't stay as they were. The lowest of those moved an atom of the surface by 2.1 Å, 0.05 eV below the given state, which may be short-lived."]}, "run_times": ["a search for a fragment's layers with the learned potential PET-MAD (108 atoms): 3,457 s on 16 vCPUs (AMD EPYC).", "anneals by molecular dynamics, and relaxations with a learned potential, and not DFT (98 atoms): 117 s on one shared H100.", "relaxations with a learned potential, and not DFT (98 atoms): 2 s on one shared H100.", "rev-vdW-DF2 relaxation of a slab in our DFT code, 2 runs (98 atoms): 88 to 114 s each on 16 vCPUs (AMD EPYC).", "rev-vdW-DF2 single point on a slab in our DFT code, with a search for lower electronic states (98 atoms): 217 s on 16 vCPUs (AMD EPYC).", "a search for a fragment's poses with the learned potential PET-MAD (94 atoms): 1,115 s on 16 vCPUs (Intel Xeon).", "a search for a step's saddles with the learned potential PET-MAD, 2 runs (94 to 108 atoms): 691 to 2,402 s each on 16 vCPUs (AMD EPYC, Intel Xeon).", "a search for a fragment's poses among spectators with the learned potential PET-MAD (108 atoms): 1,218 s on 16 vCPUs (AMD EPYC)."]}